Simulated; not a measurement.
{"material": "amorphous SiO₂/largely crystalline HfO₂ with an oxide layer of 50% Lu and 50% Y", "family": "dipole layers between amorphous silica and largely crystalline hafnia", "design": {"dopant": "Lu", "codopant": "Y", "share": 50}, "added_cations_1e14_per_cm2": {"Lu": 3.63, "Y": 3.63}, "method": "Learned potentials made this structure. NEP89 quenched the two films, and PET-MAD relaxed them, and then, with every mass set to 25 u, melted the middle of the stack at 5000 K, held it at 3200 K for 4.5 ps, cooled it to 1400 K in 9 ps and then to 100 K, and relaxed it. r²SCAN at 500 eV (PAW, Γ point, dipole correction) then relaxed it for up to 12 steps, towards 0.12 eV/Å. Atoms tagged 0 stayed where the potentials put them, and those tagged 2 moved as one body. The undoped stacks' and crystalline oxides' values were calculated beforehand in the DFT code, with the same PAW files. A threshold shift is the vacuum step of a blank, which is the same stack with a layer of HfO₂, less this stack's.", "check_against_measurements": "This method missed its check: for six elements, differences between mean shifts were 0.32 V off, where 0.25 was allowed and predicting no change gives 0.44. That supports a large change's direction, and not its size. The other quantities are unchecked. No measured shift was compared for Lu. Measured with Y alone, in other stacks: −0.14 V for 0.1 nm of its oxide, and −0.22 V for 0.7 nm (Zheng et al., IEEE Transactions on Electron Devices, 2022).", "limits": "There is no silicon channel, gate metal or fixed charge, and the layer was put at the interface by hand. The potentials have no explicit long-range electrostatics. PET-MAD's energies favour large dipoles more than r²SCAN's do, so it probably exaggerates differences between layers. The slab's free faces can set its gap. The melt's height is fixed by an assumed volume for each oxide, which the added thickness mostly repeats.", "note": "This is one small glass. Its step scatters from glass to glass by 0.6 to 1.2 V, depending on the layer, so only the mean of many is a prediction. A state's shares are as the DFT code divides it among the atoms, and another division would give other shares.", "zero_of_the_shifts": "The blank only adds HfO₂ to HfO₂, which should shift nothing, yet its vacuum step lies 0.26 ± 0.05 V from that of the stack with no layer, for an unknown cause. So the zero of these shifts is unsure by about that much, and those from the blank were mostly more negative than the measured ones.", "threshold_shift_of_all_cells_V": {"mean": -0.373, "standard_error": 0.077, "cells": 128, "mean_from_the_stack_with_no_layer": -0.108}, "r2SCAN": {"vacuum_step_hafnia_less_silica_eV": -2.649, "slab_gap_eV": 3.06, "highest_filled_state_shares": {"O": 0.92, "Si": 0.04, "Hf": 0.0, "Lu": 0.05, "Y": 0.0}, "lowest_empty_state_shares": {"O": 0.4, "Si": 0.0, "Hf": 0.6, "Lu": 0.0, "Y": 0.0}, "threshold_shift_V": 1.079, "largest_force_left_eV_per_angstrom": 0.449, "dopants": {"Lu": {"effective_coordination_number": 4.92, "oxygen_bond_angstrom": 2.181, "share_of_its_oxygens_on_Si": 0.55, "share_of_its_oxygens_on_Hf": 0.55}, "Y": {"effective_coordination_number": 5.25, "oxygen_bond_angstrom": 2.25, "share_of_its_oxygens_on_Si": 0.47, "share_of_its_oxygens_on_Hf": 0.58}}, "Si_O_Si_bridges": 39, "oxygens_on_one_Si": 18, "O_O_bonds": 0}, "structure_from_the_learned_potentials": {"cell_angstrom": [10.5, 10.5, 29.0], "elements": "O Si Si O O Si Si O O Si O O O O O O Si Si O O O O O Si O O O O O Si O O Si Si Si O O O O O Si O Si O O Si O Si O O O O O O Si Si Si O Si O Si O O O O O Si Si Si O O O O O O O Hf O O Hf Hf O Hf O Hf O O Hf O O O Hf O O Hf O Hf O O Hf O O O O Hf O O O Hf Hf O O O Hf O Hf O Hf O O O Hf O Hf O Hf O O O Hf O O Hf O O Hf O Hf O O O Hf O O O O Lu O O Lu O Lu O Lu O Y O Y O Y O O Y O", "tags": "01110110100100100000110011110000010110001101001101000110001101001101100012212112121121211212222111121122221221122221211121122112121112212211212211111111111111111111", "positions_angstrom": [[3.617, 1.126, 7.384], [2.549, 0.142, 13.584], [8.536, 3.829, 11.957], [0.145, 10.285, 11.09], [2.63, 7.328, 5.558], [6.33, 8.851, 13.667], [3.361, 2.206, 11.478], [6.095, 4.151, 5.795], [6.446, 10.127, 12.721], [1.507, 3.139, 6.181], [9.418, 0.23, 6.012], [1.346, 7.978, 9.698], [2.141, 4.634, 5.942], [0.182, 6.115, 6.004], [5.906, 2.668, 10.08], [10.441, 2.784, 5.848], [6.279, 2.517, 5.985], [1.749, 6.162, 6.334], [7.219, 9.412, 6.863], [8.988, 1.961, 7.935], [2.734, 0.83, 12.114], [10.02, 3.52, 12.52], [2.459, 2.173, 5.284], [8.832, 9.543, 6.964], [7.251, 7.615, 13.113], [4.189, 8.382, 11.095], [9.287, 8.235, 10.363], [2.458, 9.045, 13.252], [9.32, 8.074, 6.568], [2.61, 7.685, 8.653], [4.846, 8.746, 6.325], [6.202, 2.205, 7.584], [6.778, 5.261, 6.785], [9.514, 9.828, 10.089], [9.443, 6.507, 6.94], [0.204, 2.202, 9.924], [8.397, 3.223, 10.421], [1.699, 2.822, 7.776], [9.465, 6.393, 8.571], [7.808, 2.2, 5.533], [2.394, 4.599, 15.399], [6.043, 6.595, 10.903], [3.26, 8.761, 6.101], [0.203, 5.954, 10.875], [5.09, 1.649, 5.268], [9.194, 1.832, 6.31], [3.144, 1.724, 9.938], [3.558, 7.984, 12.61], [9.324, 9.931, 8.463], [8.157, 5.402, 11.979], [3.969, 6.852, 8.967], [2.619, 8.9, 7.579], [6.53, 4.688, 8.285], [2.844, 6.564, 12.598], [6.827, 6.259, 12.315], [3.077, 2.262, 8.412], [6.088, 8.315, 7.231], [6.265, 6.781, 6.74], [10.373, 7.102, 9.832], [2.256, 3.323, 11.826], [3.602, 1.123, 5.754], [5.915, 5.337, 13.285], [8.343, 5.433, 6.441], [1.749, 6.509, 7.941], [6.618, 9.282, 15.252], [9.96, 9.082, 16.003], [5.746, 3.326, 8.662], [9.195, 2.094, 9.527], [5.093, 7.539, 9.999], [5.972, 8.356, 8.864], [3.092, 10.142, 5.251], [4.138, 3.494, 8.512], [1.265, 2.551, 20.056], [0.195, 7.81, 21.726], [0.243, 9.561, 23.68], [1.089, 0.724, 18.108], [1.609, 9.56, 22.205], [4.245, 6.334, 19.483], [8.946, 1.081, 16.925], [6.858, 2.553, 22.224], [0.06, 7.773, 19.679], [5.447, 0.808, 21.735], [5.488, 3.53, 13.874], [9.183, 2.273, 19.808], [9.45, 4.304, 23.316], [3.698, 0.614, 14.585], [8.302, 9.557, 23.746], [5.424, 4.437, 19.567], [1.024, 5.25, 14.679], [7.969, 4.303, 21.937], [1.406, 6.11, 20.156], [6.858, 6.054, 22.224], [3.045, 9.558, 23.74], [8.304, 6.057, 23.746], [1.609, 2.559, 22.203], [4.106, 9.566, 19.96], [5.462, 7.997, 19.435], [6.414, 0.658, 17.661], [8.844, 3.444, 15.554], [6.861, 9.555, 22.219], [1.317, 9.521, 20.097], [1.484, 7.696, 18.171], [5.488, 2.553, 23.696], [5.442, 4.302, 21.737], [1.608, 6.06, 22.205], [2.724, 7.81, 21.921], [2.215, 9.51, 16.389], [7.972, 7.805, 21.932], [9.448, 7.806, 23.315], [2.572, 5.813, 18.552], [6.719, 6.026, 20.019], [5.444, 7.799, 21.737], [8.303, 2.553, 23.749], [9.45, 0.806, 23.314], [5.489, 6.051, 23.696], [5.448, 0.65, 19.511], [0.192, 4.308, 21.724], [7.594, 2.611, 16.908], [1.063, 0.717, 13.957], [9.378, 6.09, 19.615], [0.245, 2.559, 23.681], [10.243, 4.482, 16.353], [6.106, 2.548, 19.969], [4.191, 4.307, 23.318], [5.487, 9.555, 23.687], [10.188, 3.999, 19.722], [9.591, 6.325, 16.768], [2.726, 0.807, 21.919], [9.423, 9.379, 19.088], [4.191, 7.806, 23.318], [0.967, 4.411, 18.204], [6.668, 9.608, 20.051], [10.301, 0.672, 19.662], [2.722, 4.312, 21.922], [0.244, 6.057, 23.682], [2.673, 9.611, 18.454], [0.197, 0.813, 21.724], [4.192, 0.806, 23.316], [2.6, 5.834, 16.494], [8.968, 4.024, 17.988], [7.975, 0.806, 21.929], [7.939, 5.933, 18.208], [3.046, 2.558, 23.732], [3.046, 6.06, 23.737], [4.397, 8.618, 17.733], [3.659, 4.028, 18.692], [1.041, 7.72, 16.037], [1.648, 3.271, 16.117], [6.531, 4.449, 17.873], [2.315, 2.534, 18.141], [8.455, 0.7, 10.282], [1.285, 5.139, 12.356], [4.726, 2.42, 12.332], [0.602, 1.667, 11.876], [3.778, 0.901, 18.157], [8.05, 9.511, 17.079], [7.025, 7.697, 17.991], [6.681, 1.361, 11.49], [4.796, 8.227, 13.681], [4.777, 10.22, 16.152], [3.674, 4.151, 14.592], [7.366, 3.002, 12.806], [0.392, 0.491, 15.98], [6.187, 2.639, 15.513]]}, "structure_after_r2SCAN": {"cell_angstrom": [10.5, 10.5, 29.0], "elements": "O Si Si O O Si Si O O Si O O O O O O Si Si O O O O O Si O O O O O Si O O Si Si Si O O O O O Si O Si O O Si O Si O O O O O O Si Si Si O Si O Si O O O O O Si Si Si O O O O O O O Hf O O Hf Hf O Hf O Hf O O Hf O O O Hf O O Hf O Hf O O Hf O O O O Hf O O O Hf Hf O O O Hf O Hf O Hf O O O Hf O Hf O Hf O O O Hf O O Hf O O Hf O Hf O O O Hf O O O O Lu O O Lu O Lu O Lu O Y O Y O Y O O Y O", "tags": "01110110100100100000110011110000010110001101001101000110001101001101100012212112121121211212222111121122221221122221211121122112121112212211212211111111111111111111", "positions_angstrom": [[3.617, 1.126, 7.384], [2.385, -0.058, 13.524], [8.543, 3.758, 11.855], [0.185, 10.199, 11.084], [2.63, 7.328, 5.558], [6.348, 8.727, 13.535], [3.335, 2.038, 11.456], [6.095, 4.151, 5.795], [6.479, 9.997, 12.597], [1.507, 3.139, 6.181], [9.418, 0.23, 6.012], [1.345, 7.971, 9.702], [2.141, 4.634, 5.942], [0.182, 6.115, 6.004], [5.96, 2.722, 10.094], [10.441, 2.784, 5.848], [6.279, 2.517, 5.985], [1.749, 6.162, 6.334], [7.219, 9.412, 6.863], [8.988, 1.961, 7.935], [2.639, 0.709, 12.106], [9.994, 3.467, 12.52], [2.459, 2.173, 5.284], [8.832, 9.543, 6.964], [7.208, 7.473, 12.994], [4.245, 8.325, 11.099], [9.268, 8.217, 10.354], [2.388, 8.874, 13.11], [9.32, 8.074, 6.568], [2.61, 7.685, 8.653], [4.846, 8.746, 6.325], [6.202, 2.205, 7.584], [6.778, 5.261, 6.785], [9.547, 9.797, 10.073], [9.443, 6.507, 6.94], [0.278, 2.126, 9.911], [8.498, 3.264, 10.302], [1.699, 2.822, 7.776], [9.465, 6.393, 8.571], [7.808, 2.2, 5.533], [2.378, 4.263, 15.154], [6.013, 6.458, 10.821], [3.26, 8.761, 6.101], [0.185, 5.944, 10.86], [5.09, 1.649, 5.268], [9.194, 1.832, 6.31], [3.205, 1.62, 9.903], [3.552, 7.878, 12.548], [9.324, 9.931, 8.463], [8.158, 5.319, 11.914], [3.969, 6.852, 8.967], [2.619, 8.9, 7.579], [6.53, 4.688, 8.285], [2.928, 6.419, 12.544], [6.795, 6.112, 12.218], [3.077, 2.262, 8.412], [6.088, 8.315, 7.231], [6.265, 6.781, 6.74], [10.368, 7.098, 9.817], [2.26, 3.181, 11.795], [3.602, 1.123, 5.754], [5.915, 5.19, 13.214], [8.343, 5.433, 6.441], [1.749, 6.509, 7.941], [6.627, 9.081, 15.113], [9.652, 8.544, 15.914], [5.746, 3.326, 8.662], [9.27, 2.08, 9.496], [5.113, 7.49, 9.967], [5.972, 8.356, 8.864], [3.092, 10.142, 5.251], [4.138, 3.494, 8.512], [1.072, 2.024, 19.675], [-0.045, 7.234, 21.39], [0.004, 8.985, 23.345], [0.924, 0.173, 17.763], [1.37, 8.983, 21.87], [4.027, 5.756, 19.216], [8.824, 0.403, 17.386], [6.618, 1.976, 21.888], [-0.157, 7.213, 19.373], [5.207, 0.231, 21.4], [5.537, 3.342, 13.73], [8.984, 1.837, 19.64], [9.21, 3.728, 22.98], [3.457, 0.43, 14.606], [8.062, 8.981, 23.41], [5.227, 3.864, 19.268], [0.997, 4.967, 14.482], [7.73, 3.726, 21.602], [1.14, 5.453, 19.834], [6.618, 5.478, 21.888], [2.805, 8.981, 23.404], [8.064, 5.481, 23.41], [1.369, 1.982, 21.867], [3.87, 8.975, 19.653], [5.23, 7.403, 19.109], [6.202, 0.237, 17.362], [9.202, 2.128, 15.505], [6.622, 8.978, 21.884], [1.088, 8.965, 19.751], [1.243, 7.102, 17.874], [5.248, 1.977, 23.36], [5.203, 3.726, 21.402], [1.368, 5.483, 21.87], [2.484, 7.234, 21.586], [1.979, 8.917, 16.079], [7.733, 7.228, 21.596], [9.208, 7.23, 22.98], [2.38, 5.245, 18.271], [6.503, 5.444, 19.703], [5.204, 7.222, 21.401], [8.063, 1.976, 23.413], [9.21, 0.23, 22.979], [5.249, 5.475, 23.361], [5.194, 0.087, 19.196], [-0.047, 3.732, 21.388], [7.474, 1.97, 16.829], [0.869, 0.423, 13.866], [9.16, 5.534, 19.206], [0.006, 1.983, 23.346], [10.162, 3.788, 15.99], [5.901, 1.966, 19.682], [3.951, 3.731, 22.982], [5.248, 8.979, 23.351], [10.032, 3.485, 19.391], [9.305, 5.604, 16.318], [2.487, 0.231, 21.584], [9.153, 8.747, 18.95], [3.952, 7.23, 22.982], [0.776, 3.855, 17.786], [6.446, 9.045, 19.651], [9.99, 0.167, 19.227], [2.483, 3.735, 21.586], [0.004, 5.481, 23.346], [2.427, 9.054, 18.127], [-0.042, 0.236, 21.388], [3.953, 0.23, 22.98], [2.606, 5.422, 16.286], [8.809, 3.429, 17.607], [7.735, 0.229, 21.593], [7.758, 5.328, 17.801], [2.806, 1.982, 23.397], [2.806, 5.484, 23.401], [4.208, 8.058, 17.431], [3.46, 3.454, 18.409], [0.753, 7.18, 15.746], [1.644, 2.887, 15.738], [6.382, 3.797, 17.617], [2.166, 1.967, 17.749], [8.536, 0.705, 10.305], [1.338, 5.027, 12.217], [4.725, 2.173, 12.282], [0.538, 1.586, 11.888], [3.579, 0.322, 17.859], [7.77, 8.95, 17.07], [6.775, 7.054, 17.655], [6.65, 1.221, 11.34], [4.75, 8.215, 13.68], [4.54, 9.566, 15.821], [3.699, 3.886, 14.38], [7.381, 2.874, 12.646], [-0.046, 0.015, 15.766], [6.361, 2.406, 15.272]]}, "run_times": ["melt and quench of 2 cells with the learned potential PET-MAD, 64 runs (164 atoms): 2,047 to 5,212 s each on 4 vCPUs (AMD EPYC, Intel Xeon).", "r²SCAN relaxation, 128 runs (164 atoms): 135 to 1,045 s each on 16 vCPUs (AMD EPYC, Intel Xeon).", "HSE06 single point, 4 runs (164 atoms): 810 to 1,024 s each on 16 vCPUs (Intel Xeon)."]}